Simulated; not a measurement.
{"formula": "BaAs2F8", "space_group": "C2/m", "property": "Seebeck coefficient against doping and temperature", "of": {"carriers": "holes"}, "method": {"name": "Boltzmann equation at a constant relaxation time, on r²SCAN's bands with spin–orbit coupling and without rVV10", "program": "The DFT code and BoltzTraP2 26.3.1", "known_error": "In our only tests with gaps over 1 eV in r²SCAN, on three oxides and TiCoSb, whose gaps reach 2.2 eV, it fell short of all 14 measured coefficients, typically by a third."}, "notes": ["BoltzTraP2 interpolated the bands from 215 k-points that symmetry leaves distinct, and misses further points near the edges by about 1 meV.", "Each mass is that of one parabolic band with as many holes and the same conductivity or Seebeck coefficient.", "The values without an axis are for grains of all orientations side by side. In so low a symmetry the axes are the conductivity's principal ones, which are found anew at each doping and temperature.", "While one sign of carrier conducts, the coefficient depends on how the relaxation time changes with energy, and not on its length. The second set of values has scattering in proportion to the density of states, which in doped crystals missed measurements by more, nearly always falling short, and sometimes had the wrong sign.", "Doping only moves the Fermi level in the static crystal's bands, which is crude at 10²¹ per cm³. Phonon drag and polarons are left out, and whether the crystal can be so doped or so heated isn't calculated.", "The remaining notes are on the crystal's structure and ground state.", "The gap of a halide in r²SCAN+rVV10 is typically 25 to 35% too narrow, by our tests."], "caution": "Some of these results are doubtful; see the notes after them.", "values": {"net_doping_per_cm3": [1e+18, 1e+19, 1e+20, 1e+21], "seebeck_coefficient_microvolt_per_K": {"300 K": [708, 510, 314, 132], "600 K": [785, 586, 388, 194], "900 K": [826, 628, 429, 233]}, "seebeck_coefficient_with_scattering_by_density_of_states_microvolt_per_K": {"300 K": [645, 447, 252, 79], "600 K": [740, 542, 344, 157], "900 K": [802, 604, 407, 217]}, "seebeck_coefficient_by_axis_microvolt_per_K": {"best conducting": {"300 K": [695, 497, 300, 114], "600 K": [764, 565, 367, 174], "900 K": [822, 624, 427, 247]}, "second": {"300 K": [721, 523, 327, 148], "600 K": [789, 590, 392, 195], "900 K": [814, 616, 417, 217]}, "third": {"300 K": [715, 517, 321, 142], "600 K": [814, 615, 418, 226], "900 K": [845, 647, 447, 235]}}, "conductivity_over_relaxation_time_1e18_per_ohm_m_s": {"300 K": [0.0068, 0.068, 0.67, 5.7], "600 K": [0.0046, 0.046, 0.46, 4.1], "900 K": [0.0035, 0.035, 0.35, 3.3]}, "conductivity_over_relaxation_time_by_axis_1e18_per_ohm_m_s": {"best conducting": {"300 K": [0.0094, 0.094, 0.91, 7.3], "600 K": [0.0055, 0.055, 0.54, 4.7], "900 K": [0.0039, 0.039, 0.39, 3.6]}, "second": {"300 K": [0.0067, 0.067, 0.67, 6.1], "600 K": [0.005, 0.05, 0.49, 4.6], "900 K": [0.0037, 0.037, 0.37, 3.5]}, "third": {"300 K": [0.0044, 0.043, 0.43, 3.8], "600 K": [0.0034, 0.034, 0.33, 3.1], "900 K": [0.003, 0.03, 0.29, 2.8]}}, "fermi_level_below_the_valence_band_top_eV": {"300 K": [-0.15, -0.09, -0.03, 0.05], "600 K": [-0.37, -0.25, -0.13, 0.0], "900 K": [-0.6, -0.42, -0.24, -0.05]}, "conductivity_mass_in_electron_masses": {"300 K": [4.1, 4.1, 4.2, 4.9], "600 K": [6.1, 6.1, 6.2, 6.8], "900 K": [8.0, 8.0, 8.0, 8.6]}, "seebeck_mass_in_electron_masses": {"300 K": [5.3, 5.3, 5.3, 5.1], "600 K": [4.8, 4.8, 4.8, 4.6], "900 K": [4.4, 4.4, 4.4, 4.2]}, "highest_power_factor_over_relaxation_time_1e10_W_per_m_K2_s": {"300 K": 11, "600 K": 16, "900 K": 18}, "doping_at_that_power_factor_per_cm3": {"300 K": 6e+20, "600 K": 1e+21, "900 K": 1e+21}, "seebeck_coefficient_at_that_power_factor_microvolt_per_K": {"300 K": 169, "600 K": 194, "900 K": 233}, "gap_of_these_bands_eV": 5.09}, "structure": {"cell": {"a": 9.355, "b": 5.044, "c": 6.855, "beta": 97.24}, "sites": [["Ba", "2a", 0, 0, 0], ["As", "4i", 0.3346, 0, 0.3576], ["F", "4i", 0.1374, 0, 0.4109], ["F", "4i", 0.5064, 0, 0.7986], ["F", "8j", 0.2291, 0.2476, 0.8104]], "relaxed_in": "r²SCAN+rVV10", "starting_structure": "a calculated one from the Alexandria database"}, "ground_state": {"method": "r²SCAN+rVV10", "program": "dft", "energy_above_hull_meV_per_atom": 36, "magnetic_order": "none"}, "notes_on_the_results": {"notes": ["The bands have a gap of 5.09 eV, against a gap of 5.10 eV without spin–orbit coupling.", "Within 0.3 eV of their top, the valence bands have maxima at a point near k = (0, 0.48, 0) (2 valleys) and at the zone-boundary point k = (0.5, 0.5, −0.5) (2 valleys, 0.22 eV lower). Here k is in the reciprocal axes of the conventional cell. Valleys with a barrier of under 15 meV between them count as one.", "The highest power factor is sought among the dopings of 10¹⁷ to 10²¹ per cm³ that give the coefficient the carriers' own sign, and leave the Fermi level within 0.5 eV of the gap. At 600 and 900 K it is still rising at one of those limits."]}, "run_times": {"this_property": ["r²SCAN single point, 2 runs (11 atoms): 9 s (60 k-points) and 16 s (240 k-points) on 4 vCPUs (AMD EPYC).", "r²SCAN single point with band energies (11 atoms, 60 k-points, bands at 115 k-points): 9 s on 16 vCPUs (AMD EPYC).", "r²SCAN single point with band energies (11 atoms, 60 k-points, bands at 10 k-points): 8 s on 4 vCPUs (AMD EPYC).", "r²SCAN+SOC single point with band energies, 2 runs (11 atoms, 60 k-points): 17 s (bands at 167 k-points) and 31 s (bands at 72 k-points) on 16 vCPUs.", "BoltzTraP2, band interpolation and Boltzmann transport (11 atoms, 4 bands, 215 irreducible k-points): 5 s on 4 vCPUs (AMD EPYC).", "BoltzTraP2, band interpolation and search for valleys (11 atoms, 4 bands, 215 irreducible k-points): 2 s on 4 vCPUs (AMD EPYC).", "Together these used 18 vCPU-minutes."]}}